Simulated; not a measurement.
{"formula": "Y3Ag4Ge4", "space_group": "Immm", "property": "plasma frequency and Fermi velocity", "method": {"name": "r²SCAN", "program": "The DFT code and BoltzTraP2 26.3.1", "known_error": "In our tests on 28 metals, its plasma frequencies missed the measured ones by 13% in the median and were mostly too high, most of all in the magnets Fe and FeSn, at 1.7 and 2.6 times the measured."}, "notes": ["BoltzTraP2 interpolated the bands from 1104 irreducible k-points. The sums over the Fermi surface are at 300 K, without spin–orbit coupling. The plasma frequency is Drude's, unscreened. All electrons are taken to have one mean free path λ, which isn't calculated. Correlations that make electrons heavier are left out."], "structure": {"cell": {"a": 4.318, "b": 7.103, "c": 14.427}, "sites": [["Y", "2a", 0, 0, 0], ["Y", "4j", 0.5, 0, 0.3735], ["Ag", "8l", 0, 0.3031, 0.3304], ["Ge", "4h", 0, 0.1827, 0.5], ["Ge", "4i", 0, 0, 0.2167]], "relaxed_in": "r²SCAN", "starting_structure": "a calculated one from the Materials Cloud three-dimensional crystals database, as copied in the data set Massive Atomic Diversity"}, "values": {"plasma_frequency_eV": 2.95, "rms_fermi_velocity_1e5_m_per_s": 5.62, "resistivity_times_mean_free_path_1e-16_ohm_m2": 34.4, "lowest_plasma_frequency_eV": 2.17, "highest_plasma_frequency_eV": 3.73, "resistivity_times_mean_free_path_along_best_axis_1e-16_ohm_m2": 24.0, "resistivity_times_mean_free_path_along_worst_axis_1e-16_ohm_m2": 58.9}, "ground_state": {"method": "r²SCAN", "program": "dft", "energy_above_hull_meV_per_atom": 14, "magnetic_order": "none"}, "notes_on_the_results": {"notes": ["The plasma frequency is 3.73 eV along a, 2.73 along b and 2.17 along c, with a root mean square of 2.95.", "The resistivity times λ is 24.0 × 10⁻¹⁶ Ω m² along a, 34.9 along b and 58.9 along c, with a harmonic mean of 34.4."]}, "run_times": {"this_property": ["r²SCAN single point with band energies, 7 runs (11 atoms, 192 k-points): from 8 s (bands at 77 k-points) to 30 s (bands at 1,104 k-points) on 16 vCPUs (AMD EPYC), summing to 1.8 min.", "BoltzTraP2, band interpolation and Boltzmann transport, 4 runs (11 atoms, 4 bands): from 5 s (77 irreducible k-points) to 11 s (1,104 irreducible k-points) on 4 vCPUs (AMD EPYC), summing to 28 s.", "Together these used 30 vCPU-minutes."]}}